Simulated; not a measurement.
{"formula": "C12H10Br4", "space_group": "P-1", "property": "spin–orbit splittings at the band edges", "method": {"name": "r²SCAN with spin–orbit coupling", "program": "dft", "known_error": "In our tests on 11 semiconductors with no atom heavier than tellurium, r²SCAN's split-off energies were typically 5% under the measured ones (in Carrier and Wei, arXiv:cond-mat/0403409), while its gaps are usually too narrow, and its spin splittings have had only one test against measurement (Sakano et al., arXiv:1205.3005)."}, "notes": ["The bands, and so the gap, were made self-consistent with spin–orbit coupling, with no atom moved.", "The crystal has an inversion, which with time reversal keeps every level twofold, so no band's spins are split.", "Coordinates of k are in the reciprocal axes of the conventional cell.", "The remaining notes are on the crystal's structure and ground state.", "In a crystal of molecules, the gap in r²SCAN+rVV10 was typically 35 to 45% narrower than by G₀W₀ in our tests."], "structure": {"cell": {"a": 6.866, "b": 8.389, "c": 11.774, "alpha": 94.15, "beta": 91.83, "gamma": 110.83}, "sites": [["C", "2i", 0.0074, 0.2395, 0.0314], ["C", "2i", 0.0342, 0.87, 0.6187], ["C", "2i", 0.0358, 0.6972, 0.6544], ["C", "2i", 0.0577, 0.3399, 0.2319], ["C", "2i", 0.0476, 0.7842, 0.8569], ["C", "2i", 0.0858, 0.9942, 0.726], ["C", "2i", 0.1684, 0.3893, 0.0092], ["C", "2i", 0.2178, 0.488, 0.2096], ["C", "2i", 0.2138, 0.939, 0.8155], ["C", "2i", 0.2731, 0.5121, 0.0978], ["C", "2i", 0.2612, 0.7085, 0.6817], ["C", "2i", 0.377, 0.8745, 0.7609], ["H", "2i", 0.0411, 0.4065, 0.4115], ["H", "2i", 0.056, 0.007, 0.235], ["H", "2i", 0.0767, 0.8556, 0.0377], ["H", "2i", 0.1183, 0.1445, 0.4198], ["H", "2i", 0.1496, 0.9159, 0.5553], ["H", "2i", 0.2103, 0.4108, 0.9221], ["H", "2i", 0.2569, 0.5998, 0.7277], ["H", "2i", 0.2989, 0.5839, 0.2785], ["H", "2i", 0.2879, 0.0395, 0.8837], ["H", "2i", 0.3976, 0.6281, 0.0796], ["Br", "2i", 0.2014, 0.2363, 0.6887], ["Br", "2i", 0.4041, 0.674, 0.5458], ["Br", "2i", 0.4185, 0.944, 0.3143], ["Br", "2i", 0.4634, 0.1842, 0.117]], "relaxed_in": "r²SCAN+rVV10", "starting_structure": "a measured one from the Crystallography Open Database"}, "values": {"r²SCAN_gap_without_the_coupling_eV": 3.67, "r²SCAN_gap_with_the_coupling_eV": 3.67, "valence_top_at": "zone-boundary point k = (0, 0.5, 0)", "conduction_bottom_at": "near k = (−0.31, 0.29, 0.37)", "valence_spin_splitting_meV": 0, "valence_spin_splitting_coefficient_α_eV_Å": 0, "conduction_spin_splitting_meV": 0, "conduction_spin_splitting_coefficient_α_eV_Å": 0}, "ground_state": {"method": "r²SCAN+rVV10", "program": "dft", "energy_above_hull_meV_per_atom": 149, "magnetic_order": "none"}, "notes_on_the_results": {"notes": ["Without the coupling, neither edge is a threefold level that lies clear of the other bands, so no split-off energy is given."]}, "run_times": {"this_property": ["r²SCAN single point, 2 runs (52 atoms): 10 s (18 k-points) and 14 s (80 k-points) on 16 vCPUs.", "r²SCAN single point with band energies, 2 runs (52 atoms, 18 k-points): 32 s (bands at 88 k-points) and 50 s (bands at 95 k-points) on 16 vCPUs (Intel Xeon).", "r²SCAN+SOC single point with band energies (52 atoms, 18 k-points, with a search for the band edges over many further k-points): 42 s on 16 vCPUs (Intel Xeon).", "Together these used 39 vCPU-minutes."]}}